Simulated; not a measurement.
{"material": "amorphous Zn₆₁Ga₂₂In₁₇ oxide", "family": "amorphous oxide semiconductors", "design": {"base": "Zn", "second": "In", "second_percent": 17, "third": "Ga", "third_percent": 22, "fourth": null, "fourth_percent": 0}, "nominal_atomic_percent": {"Ga": 10.02, "In": 7.74, "O": 54.44, "Zn": 27.79}, "method": "One cell of this glass, which learned potentials quenched from the melt and DFT then relaxed. One cell's values scatter about the glass's. Springs kept the hot anions from pairing. So fast a quench leaves more disorder than a real glass has, and the composition may really crystallise or unmix. VASP then calculated the cells in r²SCAN+rVV10 at one k-point, without spin. A cell counts as relaxed if no force is over 0.15 eV/Å. A learned potential proposes how the ions follow a strain or a field, and directions in which it slides are pinned. That can leave one cell's modulus a fifth too high. The moduli are Voigt's averages, an upper bound. Neighbours are counted within 1.32 times the cation's usual distance to its three nearest anions, and their means are over the cations. The mean bond length averages each kind of bond's median. The formation energy is from the elements' crystals and molecules, whose runs had their own cutoff and k-meshes, with no correction. The electrons' responses are plain r²SCAN's. The spectrum is of independent electrons on a finer mesh, with the empty bands raised by HSE06's shift. Tauc's line is fitted where α is 30,000 to 200,000 per cm, and no gap is given where it ends well below the cells' lowest transitions. The index is at 633 nm, from ε∞ in a finite field, with that spectrum's dispersion.", "check_against_measurements": {"summary": "Against measurements on dense films and bulk glasses of oxides and oxynitrides, this method's mean error, and its root-mean-square error in a change, were: density 1% low and 5% (45 cases); Young's modulus 18% low and 21% (29 cases); index 1% high and 3% (34 cases); dielectric constant κ 3% low and 37% (76 cases); Tauc gap 13% low and 23% (31 cases, and 1 with no value). Over amorphous materials of all sorts, they were 1% high and 2% for 50 bond lengths, and 1% high and 13% for 53 coordination numbers. No formation energy or thermal conductivity was compared.", "properties": {"density": {"bar": "met", "least_change_taken_as_resolved": "12%"}, "Young's modulus": {"bar": "missed, with an error in a change of 21% (23% among films), against a bar of 11% and 64% for predicting no change", "least_change_taken_as_resolved": "26%"}, "refractive index": {"bar": "missed, with an error in a change of 4.1% among films, against a bar of 3.5% and 19% for predicting no change", "least_change_taken_as_resolved": "7%"}, "dielectric constant κ": {"bar": "missed, with an error in a change of 37% (45% among films), against a bar of 15% and 90% for predicting no change", "least_change_taken_as_resolved": "57%"}, "mean bond length": {"bar": "missed, with an error in a change of 2.7% among films, against a bar of 2% and 22% for predicting no change", "least_change_taken_as_resolved": "4%"}, "mean coordination number": {"bar": "missed, with an error in a change of 13% (15% among films), against a bar of 10% and 69% for predicting no change", "least_change_taken_as_resolved": "17%"}}}, "atoms_in_the_cell": {"Ga": 10, "In": 8, "O": 55, "Zn": 28}, "density_g_per_cm3": 5.638, "youngs_modulus_gpa": 92.716, "mean_coordination": 4.37, "mean_bond_length_angstrom": 1.992, "formation_energy_ev_per_atom": -1.689, "bulk_modulus_gpa": 80.88, "shear_modulus_gpa": 35.416, "failures": [], "structure_from_the_learned_potential": {"cubic_cell_side_angstrom": 10.899, "positions_angstrom": {"Ga": [[4.422, 1.229, 4.034], [3.593, 1.986, 8.075], [5.965, 10.553, 1.695], [0.344, 7.963, 2.025], [6.809, 4.199, 1.77], [1.977, 3.041, 5.451], [0.735, 10.216, 10.362], [0.404, 10.872, 3.49], [7.593, 8.183, 5.73], [9.247, 3.494, 8.371]], "In": [[7.442, 2.051, 10.611], [9.745, 2.945, 2.849], [2.75, 7.462, 0.125], [1.904, 8.233, 7.81], [4.637, 8.791, 5.906], [4.454, 4.71, 10.441], [2.531, 6.412, 5.13], [6.804, 0.637, 6.554]], "O": [[2.286, 1.784, 6.786], [4.895, 9.063, 1.865], [4.538, 6.451, 0.958], [0.438, 3.376, 1.633], [9.317, 8.14, 6.345], [7.464, 7.026, 4.305], [7.994, 2.782, 1.678], [2.169, 9.11, 9.842], [4.628, 0.87, 2.201], [7.652, 5.771, 1.38], [0.162, 2.977, 4.906], [3.303, 3.335, 1.02], [1.119, 1.016, 10.813], [9.118, 4.955, 7.158], [3.962, 3.774, 8.513], [10.133, 1.973, 7.864], [2.072, 4.706, 6.184], [5.005, 8.683, 9.662], [3.324, 9.819, 7.325], [9.224, 0.966, 10.631], [0.905, 6.545, 0.581], [3.265, 2.671, 4.176], [4.435, 7.206, 4.485], [10.189, 3.998, 9.856], [10.657, 9.156, 3.347], [3.749, 10.455, 4.615], [6.213, 5.696, 9.228], [0.501, 10.828, 5.366], [6.529, 9.702, 5.503], [7.501, 3.016, 8.733], [7.61, 10.694, 8.254], [1.473, 8.074, 5.735], [1.9, 0.473, 2.637], [6.144, 0.404, 10.889], [2.263, 8.301, 2.067], [7.537, 8.464, 10.772], [3.678, 1.074, 9.642], [5.862, 3.399, 0.327], [5.196, 1.726, 7.178], [7.608, 10.362, 2.398], [6.161, 1.549, 4.507], [3.598, 7.082, 7.059], [3.279, 6.155, 9.524], [6.413, 7.42, 6.952], [10.541, 6.446, 2.906], [8.494, 1.322, 5.509], [10.556, 9.724, 8.923], [0.84, 6.47, 8.244], [5.7, 4.4, 3.251], [9.835, 0.889, 2.883], [10.534, 9.235, 0.704], [6.298, 4.541, 6.113], [2.586, 5.542, 3.183], [8.583, 4.238, 4.011], [9.239, 6.748, 9.411]], "Zn": [[5.936, 5.912, 4.681], [9.367, 8.565, 10.036], [7.212, 5.701, 7.448], [10.895, 5.784, 9.97], [7.917, 0.536, 3.884], [2.622, 5.274, 7.934], [9.392, 0.36, 8.656], [5.012, 7.11, 8.476], [9.191, 10.645, 1.322], [2.343, 10.869, 5.986], [10.711, 2.382, 10.673], [9.939, 6.813, 7.564], [3.914, 7.147, 2.653], [6.658, 9.794, 9.589], [3.79, 4.024, 2.801], [7.655, 6.322, 10.431], [5.812, 7.901, 0.564], [3.24, 9.97, 2.624], [5.843, 3.5, 7.727], [10.336, 1.39, 6.058], [10.683, 8.748, 5.2], [1.914, 2.001, 1.467], [4.455, 1.785, 0.394], [8.647, 6.247, 3.04], [6.852, 3.341, 4.661], [3.838, 10.151, 9.265], [9.756, 4.267, 5.525], [0.965, 5.198, 2.087]]}}, "structure_relaxed_by_dft": {"cubic_cell_side_angstrom": 10.841, "positions_angstrom": {"Ga": [[4.409, 1.211, 4.035], [3.531, 1.954, 8.041], [5.944, 10.454, 1.696], [0.334, 7.899, 2.026], [6.775, 4.174, 1.741], [1.963, 3.05, 5.413], [0.791, 10.178, 10.324], [0.378, 10.827, 3.455], [7.53, 8.187, 5.692], [9.173, 3.46, 8.287]], "In": [[7.425, 2.001, 10.522], [9.698, 2.943, 2.813], [2.753, 7.402, 0.174], [1.816, 8.272, 7.824], [4.603, 8.773, 5.926], [4.407, 4.657, 10.39], [2.469, 6.432, 5.114], [6.793, 0.693, 6.562]], "O": [[2.208, 1.782, 6.756], [4.862, 8.961, 1.851], [4.542, 6.371, 0.975], [0.438, 3.364, 1.587], [9.24, 8.121, 6.338], [7.4, 7.024, 4.27], [7.968, 2.756, 1.634], [2.23, 9.067, 9.865], [4.599, 0.834, 2.193], [7.599, 5.764, 1.353], [0.163, 2.974, 4.807], [3.292, 3.349, 1.01], [1.149, 1.054, 10.721], [9.066, 4.925, 7.081], [3.877, 3.754, 8.466], [10.142, 1.96, 7.844], [1.968, 4.717, 6.147], [5.039, 8.604, 9.617], [3.294, 9.81, 7.329], [9.197, 0.89, 10.553], [0.88, 6.511, 0.595], [3.263, 2.663, 4.16], [4.396, 7.194, 4.505], [10.024, 3.981, 9.832], [10.539, 9.116, 3.303], [3.714, 10.384, 4.603], [6.176, 5.609, 9.146], [0.467, 10.77, 5.332], [6.483, 9.715, 5.486], [7.436, 2.896, 8.606], [7.639, 10.591, 8.187], [1.407, 8.075, 5.744], [1.883, 0.476, 2.611], [6.14, 0.359, 10.829], [2.244, 8.245, 2.101], [7.561, 8.404, 10.746], [3.686, 1.065, 9.62], [5.846, 3.355, 0.286], [5.119, 1.718, 7.103], [7.571, 10.236, 2.431], [6.152, 1.552, 4.466], [3.515, 7.082, 7.043], [3.258, 6.124, 9.498], [6.343, 7.417, 6.921], [10.498, 6.386, 2.954], [8.457, 1.396, 5.494], [10.654, 9.618, 8.8], [0.833, 6.447, 8.235], [5.677, 4.39, 3.231], [9.748, 0.893, 2.854], [10.498, 9.179, 0.67], [6.245, 4.53, 6.083], [2.575, 5.525, 3.195], [8.533, 4.248, 3.959], [9.18, 6.702, 9.31]], "Zn": [[5.882, 5.892, 4.661], [9.382, 8.496, 9.952], [7.183, 5.703, 7.376], [10.817, 5.733, 9.932], [7.872, 0.544, 3.878], [2.554, 5.275, 7.9], [9.427, 0.305, 8.582], [4.945, 7.037, 8.434], [9.122, 10.526, 1.32], [2.303, 10.809, 5.957], [10.638, 2.372, 10.602], [9.917, 6.758, 7.478], [3.96, 7.127, 2.666], [6.69, 9.694, 9.526], [3.782, 4.023, 2.803], [7.625, 6.258, 10.336], [5.836, 7.803, 0.571], [3.216, 9.91, 2.612], [5.758, 3.51, 7.694], [10.306, 1.426, 6.019], [10.574, 8.748, 5.17], [1.922, 2.007, 1.455], [4.463, 1.768, 0.414], [8.593, 6.224, 3.028], [6.841, 3.337, 4.646], [3.888, 10.084, 9.259], [9.747, 4.299, 5.442], [0.979, 5.158, 2.096]]}}, "run_times": ["melt and quench on the learned potential PET-MAD-S 1.6 (with VASP's single points, to correct its pressure), 6 runs (101 atoms): 2,079 to 4,930 s each on 16 vCPUs (AMD EPYC, Intel Xeon).", "r²SCAN+rVV10 relaxation in VASP, 6 runs (101 atoms): 790 to 6,403 s each on 16 vCPUs (AMD EPYC, Intel Xeon).", "r²SCAN response to a field in VASP, 4 runs (101 atoms): 2,654 to 3,382 s each on 16 vCPUs (AMD EPYC).", "r²SCAN+rVV10 force constants in VASP, 4 runs (101 atoms): 1,655 to 2,591 s each on 16 vCPUs (AMD EPYC, Intel Xeon).", "r²SCAN+rVV10 elastic constants in VASP, 6 runs (101 atoms): 3,072 to 3,602 s each on 16 vCPUs (AMD EPYC).", "HSE06 levels in VASP, 4 runs (101 atoms): 397 to 680 s each on 16 vCPUs (AMD EPYC, Intel Xeon).", "r²SCAN optical spectrum in VASP, 4 runs (101 atoms): 1,885 to 3,073 s each on 16 vCPUs (AMD EPYC)."]}